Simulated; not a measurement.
{"formula": "LaYAg", "space_group": "I4mm", "property": "electric field gradients and quadrupole couplings", "method": {"name": "r²SCAN", "program": "dft", "known_error": "In our tests on 74 crystals, none a known magnet or with a U, 83 quadrupole couplings lay typically 10% from the measured ones, but small ones can be far off, and in four salts with nearly degenerate d orbitals Fe's Mössbauer splittings were mostly 1.6 to 3 times too large."}, "notes": ["The gradients are for atoms at rest. Vzz is the tensor's principal value of largest size. A coupling is the size of eQVzz/h, for the isotope's tabulated quadrupole moment Q (Stone, IAEA, INDC(NDS)-0833, 2021).", "The gradients are those of the magnetic state, whose order, uneven filling of the orbitals or slight distortion can give a site a gradient or an asymmetry that the structure's symmetry forbids. Where it makes a site's atoms differ, the largest is given. An NQR line leaves out the hyperfine field of that order, which would split it.", "The remaining notes are on the crystal's structure and ground state.", "r²SCAN can give a metal moments that are too large, or that the real one lacks, and can choose the wrong order."], "caution": "Some of these results are doubtful; see the notes after them.", "values": {"sites": {"La": {"Vzz_1e21_V_per_m2": -4.82, "asymmetry": 0.0, "Vzz_axis": "along c (towards a neighbouring Y)", "isotope": "139La", "quadrupole_coupling_size_MHz": 24.0, "highest_NQR_line_MHz": 5.14}, "Y": {"Vzz_1e21_V_per_m2": 4.27, "asymmetry": 0.0}, "Ag": {"Vzz_1e21_V_per_m2": -4.86, "asymmetry": 0.0}}}, "structure": {"cell": {"a": 3.714, "c": 12.732}, "sites": [["La", "2a", 0, 0, 0], ["Y", "2a", 0, 0, 0.2924], ["Ag", "2a", 0, 0, 0.666]], "relaxed_in": "r²SCAN", "starting_structure": "a calculated one from the Alexandria database"}, "ground_state": {"method": "r²SCAN", "program": "dft", "energy_above_hull_meV_per_atom": 40, "magnetic_order": "ferromagnetic"}, "notes_on_the_results": {"notes": ["At Y and Ag, a coarser mesh of k-points may change the gradient by up to a quarter, or by 0.04 × 10²¹ V/m² where it is small."]}, "run_times": {"this_property": ["r²SCAN single point with electric field gradients, 2 runs (3 atoms, spin-polarised): 1.7 min (4,608 k-points) and 3.2 min (11,979 k-points) on 16 vCPUs (Intel Xeon)."]}}